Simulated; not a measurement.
{"formula": "Zr4NiZn3", "space_group": "P4/mmm", "property": "orbital make-up of the electronic states", "method": {"name": "r²SCAN, with Löwdin's projections of the states", "program": "our DFT code", "known_error": "In our tests on 61 crystals, our DFT code and VASP agreed within 0.05 eV on a centre and 1 point on a share nine times in ten, but another choice of orbitals often changes a share by 10 to 60% of itself, and typically moves a centre by 0.1 eV, or by 0.3 for an early metal's d and 0.7 for a metal's p."}, "notes": ["Our DFT code projects the states on free atoms' orbitals, made orthogonal by Löwdin's method, and our own script averages over energy, so counts and shares are approximate.", "A shell's centre is the mean energy of the middle 80% of its filled states, over all its element's atoms, and its marks are the means around their 10% and 90% points. Its count includes its share of the bonds, so a formally empty shell has one too.", "In our tests against measurement (in arXiv:1505.05245 and arXiv:2007.11150), r²SCAN put the d states of Zn and Cd 1.6 to 3.2 eV too high.", "Energies are from the Fermi level, and states are counted down to −12 eV, or −17 for Zr 4d and Zn 3d. A shell may have gaps between its marks, so its centre is a mean and needn't be a level. Weight in a distant band can pull a mark far out, and the centre too.", "Densities of states are of both spins, and are converged to about 5%, except beside narrow peaks and in dips. Those at the Fermi level are averaged over about 0.1 eV, so beside a steep edge they take in its tail.", "The rest of the states lies in shells that aren't named, such as most elements' outer s, or in no orbital, as between the atoms. Most metals' empty p shells aren't projected on, so their neighbours' counts and shares take in part of that weight.", "The remaining notes are on the crystal's structure and ground state.", "r²SCAN can give a metal moments that are too large, or that the real one lacks, and can choose the wrong order."], "structure": {"cell": {"a": 3.287, "c": 13.235}, "sites": [["Zr", "2g", 0, 0, 0.1172], ["Zr", "2g", 0, 0, 0.3724], ["Ni", "1c", 0.5, 0.5, 0], ["Zn", "1d", 0.5, 0.5, 0.5], ["Zn", "2h", 0.5, 0.5, 0.2451]], "relaxed_in": "r²SCAN", "starting_structure": "a calculated one from the Alexandria database"}, "values": {"filled_shells": {"Zr 4d": {"electrons_per_atom": 3.4, "centre_eV": -1.86, "lower_mark_eV": -4.7, "upper_mark_eV": -0.4}, "Ni 3d": {"electrons_per_atom": 8.8, "centre_eV": -2.27, "lower_mark_eV": -3.1, "upper_mark_eV": -1.0}, "Zn 3d": {"electrons_per_atom": 9.9, "centre_eV": -7.32, "lower_mark_eV": -7.5, "upper_mark_eV": -7.1}}, "states_at_the_fermi_level_per_eV_per_atom": 0.48, "mean_states_per_eV_per_atom_in_ranges_from_the_fermi_level": {"−1.5 to 0 eV": 0.81, "−0.3 to 0 eV": 0.67, "0 to 0.3 eV": 0.43, "0 to 1.5 eV": 0.74}, "shares_at_the_fermi_level_percent": {"Zr 4d": 62, "Ni 3d": 15, "the rest": 22}, "states_at_the_fermi_level_per_eV_per_atom_of_its_element": {"Zr 4d": 0.6, "Ni 3d": 0.6, "Zn 3d": 0.006}}, "ground_state": {"method": "r²SCAN", "program": "our DFT code", "energy_above_hull_meV_per_atom": 50, "magnetic_order": "antiferromagnetic"}, "notes_on_the_results": {"notes": ["Within 1.5 eV of the Fermi level the density of states, per eV and atom and averaged over about 0.1 eV, is highest (1.04) at −0.70 eV. It stays above half of that from −2.88 to −0.03 eV, which reaches beyond those 1.5 eV. Within 1.5 eV of the Fermi level it is lowest (0.42) at +0.15 eV."]}, "run_times": {"this_property": ["Our DFT code, r²SCAN single point with density of states (16 atoms, 363 k-points, 1,200-point k-mesh for the density of states, spin-polarised): 66 s on 16 vCPUs (Intel Xeon)."]}}